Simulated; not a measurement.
{"formula": "GaAlAs2", "space_group": "P-4m2", "property": "a dopant's or impurity's charge states, levels and formation energy", "of": {"defect": "Zr on Ga's site"}, "series": ["Guests on Ga's site in GaAlAs2 (P-4m2)", "Zr on Ga's site in different crystals"], "results": {"r²SCAN": {"method": {"name": "r²SCAN supercell at one k-point, searched from several starting structures in PBEsol, corrected for its size, and set against HSE06's band edges, with the energies of the states that are stable or nearly so from a larger supercell of 96 atoms at four k-points", "program": "VASP 6.6.1 for the supercells and the alignment of the band edges, and our DFT code for the host's permittivities, gap in HSE06 and competing phases, with our own scripts for the search, the relaxations and the size correction", "known_error": "As it's run here, against 33 measured levels of 4d and 5d metals on a site (21 in Si or Ge), this method was 0.18 eV off on average, or 14% of the gap (35% at worst), and mostly too high, where guessing mid-gap is 26% off. Any that it didn't find in the gap (5) count as at its edge. That passed our mark. As it's run here, 16 levels of single donors were 0.12 eV from measured ones on average, or 39% of their mean depth. It gave no value for 4 more, which may be the harder ones. The tests of the method as it's run here weren't blind: the calculation, and our rules for which values count, were refined after results on those cases had been seen, though nothing was fitted to them. With earlier builds and no larger supercell, a blind test missed our pass mark on 20 donors, whose depths were 0.15 eV from measured ones on average (75% of the mean depth). Formation energies were checked only for 8 interstitial 3d metals in Si, and were 0.43 eV (16%) from measured ones on average, and mostly too low.", "formation_energies": "They are VASP's, all shifted by under 0.01 eV, which is our DFT code's difference from it on single points at a charge of +1, each with its own elements. That is because VASP's PAW files here are lighter."}, "values": {"host_band_gap_in_HSE06_eV": 1.85, "stable_charges": [1, 0], "transition_levels": [{"charges": "+1/0", "above_valence_band_eV": 1.23, "below_conduction_band_eV": 0.61}], "formation_energy_with_fermi_level_at_valence_band_top_eV": {"+1": 1.28, "0": 2.51, "-1": 4.47, "-2": 6.67}, "formation_energy_with_fermi_level_in_mid_gap_eV": 2.2, "growth_for_these_energies": {"favours_the_defect": "most", "chemical_potentials_from_elements_at_0_K_eV": {"Zr": -1.85, "Ga": -0.08}, "in_equilibrium_with": ["solid GaAs from the Materials Project", "solid ZrAs from the Materials Project"]}, "unpaired_electrons": {"+1": 0, "0": 1}, "capture_of_a_carrier": {"check_of_the_relaxation_energy": {"method": "r²SCAN in VASP, on its own structures, corrected for each cell's size", "in_the_first_supercell_at_one_k_point_eV": 0.11, "in_96_atoms_with_four_k_points_eV": 0.1}, "charge_before": 0, "captures": "hole", "zero_phonon_line_eV": 1.23, "relaxation_energy_eV": 0.11, "mean_phonon_energy_meV": null, "huang_rhys_factor": null, "classical_barrier_to_nonradiative_capture_eV": null, "emission_peak_if_radiative_eV": 1.12, "emission_width_at_300_K_eV": 0.18}}, "bader_charges": {"method": "Bader's partition of r²SCAN's density in our DFT code, on VASP's structures and spins, in units of e. They are usually much smaller than formal charges.", "by_the_cell's_charge": {"+1": {"guest": 1.8, "atom_that_it_replaces": 0.79, "nearest_neighbours": [{"element": "As", "count": 4, "mean_charge": -1.59, "in_the_perfect_crystal": -1.45}]}, "0": {"guest": 1.61, "atom_that_it_replaces": 0.79, "nearest_neighbours": [{"element": "As", "count": 4, "mean_charge": -1.64, "in_the_perfect_crystal": -1.45}]}}}, "second_code": {"method": "Our DFT code repeated the stable states in r²SCAN as single points on VASP's structures and spins, with its own PAW files and its own energies of the elements. It then searched each for a lower electronic state, with the spin free and the atoms held. The structures, the band edges, any change in a larger supercell and any hydrogen-like estimate are taken from the first calculation, so those aren't checked.", "levels_above_valence_band": {"(+1/0)": {"VASP_eV": 1.23, "dft_eV": 1.24, "difference_as_percent_of_the_gap": 0.3}}, "formation_energy_from_the_elements_in_mid_gap": {"VASP_eV": 0.44, "dft_eV": 0.43, "difference_as_percent": -0.9}, "search_by_charge": {"+1": "It found no state more than 0.05 eV lower.", "0": "It found no state more than 0.05 eV lower."}}, "g0w0": {"method": "Our DFT code ran G₀W₀ from r²SCAN, without spin–orbit coupling, on the host's own cell, with a k-mesh of 4×4×3, and on the defect's closed shells, with the supercell's 48 sites and one k-point. A closed shell's quasiparticle gives the level with the atoms held, and our own code corrects that for the cell's size, taking its charge as a point. VASP's energy of the relaxation that follows is added where an electron leaves, and subtracted where one arrives. A level that takes several electrons at once is the mean of its steps. These levels weren't converged in the cell's size or checked against measurements, and a d or f level can depend strongly on the functional from which G₀W₀ starts.", "host's_gap_eV": 2.04, "levels": {"(+1/0)": {"r²SCAN's_level_as_percent_of_HSE06's_gap": 67, "G₀W₀'s_level_above_its_valence_band_eV": 1.4, "as_percent_of_its_gap": 68, "steps": [{"from_charge": 1, "to_charge": 0, "G₀W₀'s_level_with_the_atoms_held_eV": 1.49, "r²SCAN's_relaxation_energy_eV": 0.09, "change_in_a_larger_supercell_eV": 0.01}]}}}}, "HSE06": {"method": {"name": "HSE06 supercell at one k-point, with the atoms relaxed from where r²SCAN left them after a search in PBEsol, and corrected for its size, with r²SCAN's changes of energy in a larger supercell of 96 atoms at four k-points", "program": "Our DFT code, after the semilocal runs in VASP 6.6.1, with our own scripts for the search, the relaxations and the size correction", "known_error": "As it's run here, against 33 measured levels of 4d and 5d metals on a site (21 in Si or Ge), this method was 0.12 eV off on average, or 10% of the gap (32% at worst), and mostly too high, where guessing mid-gap is 26% off. Any that it didn't find in the gap (6) count as at its edge. That passed our mark. As it's run here, 19 levels of single donors were 0.10 eV from measured ones on average, or 32% of their mean depth. It gave no value for 1 more, which may be the harder ones. The tests of the method as it's run here weren't blind: the calculation, and our rules for which values count, were refined after results on those cases had been seen, though nothing was fitted to them. With an earlier build of VASP, no larger supercell and the atoms held, a blind test missed our pass mark on 20 donors, whose depths were 0.13 eV from measured ones on average (59% of the mean depth)."}, "values": {"host_band_gap_eV": 1.85, "stable_charges": [1, 0], "transition_levels": [{"charges": "+1/0", "above_valence_band_eV": 1.21, "below_conduction_band_eV": 0.64}], "capture_of_a_carrier": {"check_of_the_relaxation_energy": {"method": "r²SCAN in VASP, on its own structures, corrected for each cell's size", "in_the_first_supercell_at_one_k_point_eV": 0.11, "in_96_atoms_with_four_k_points_eV": 0.1}, "charge_before": 0, "captures": "hole", "zero_phonon_line_eV": 1.21, "relaxation_energy_eV": 0.12, "mean_phonon_energy_meV": null, "huang_rhys_factor": null, "classical_barrier_to_nonradiative_capture_eV": null, "emission_peak_if_radiative_eV": 1.09, "emission_width_at_300_K_eV": 0.18}}}, "DD-RSH-CAM": {"method": {"name": "DD-RSH-CAM supercell at one k-point, with the atoms relaxed from where r²SCAN left them after a search in PBEsol, and corrected for its size, with r²SCAN's changes of energy in a larger supercell of 96 atoms at four k-points", "program": "Our DFT code, after the semilocal runs in VASP 6.6.1, with our own scripts for the search, the relaxations and the size correction", "known_error": "As it's run here, against 31 measured levels of 4d and 5d metals on a site (21 in Si or Ge), this method was 0.17 eV off on average, or 13% of the gap (32% at worst), and mostly too high, where guessing mid-gap is 25% off. Any that it didn't find in the gap (6) count as at its edge. That passed our mark. It gave no value for 2 more. As it's run here, 20 levels of single donors were 0.15 eV from measured ones on average, or 50% of their mean depth, and mostly too deep. The tests of the method as it's run here weren't blind: the calculation, and our rules for which values count, were refined after results on those cases had been seen, though nothing was fitted to them. With an earlier build of VASP, no larger supercell and the atoms held, a blind test missed our pass mark on 17 donors, whose depths were 0.19 eV from measured ones on average (79% of the mean depth)."}, "values": {"host_band_gap_eV": 2.01, "stable_charges": [1, 0, -1], "transition_levels": [{"charges": "+1/0", "above_valence_band_eV": 1.27, "below_conduction_band_eV": 0.74}, {"charges": "0/-1", "above_valence_band_eV": 2.0, "below_conduction_band_eV": 0.01}], "capture_of_a_carrier": {"check_of_the_relaxation_energy": {"method": "r²SCAN in VASP, on its own structures, corrected for each cell's size", "in_the_first_supercell_at_one_k_point_eV": 0.11, "in_96_atoms_with_four_k_points_eV": 0.1}, "charge_before": 0, "captures": "hole", "zero_phonon_line_eV": 1.27, "relaxation_energy_eV": 0.11, "mean_phonon_energy_meV": null, "huang_rhys_factor": null, "classical_barrier_to_nonradiative_capture_eV": null, "emission_peak_if_radiative_eV": 1.17, "emission_width_at_300_K_eV": 0.18}}}}, "agreement": "The functionals r²SCAN, HSE06 and DD-RSH-CAM agree that this defect can turn positive (a donor level), but not on whether it can also turn negative (an acceptor level): in r²SCAN and HSE06 it is stable at a charge of +1 and 0; in DD-RSH-CAM at +1, 0 and −1. A level counts here however deep it is, and needn't dope the crystal. The one level that can be compared is (+1/0): r²SCAN, HSE06 and DD-RSH-CAM put it 66%, 65% and 63% of the way up their gaps, and differ by 3% of the gap. These results aren't independent: the hybrids start from r²SCAN's structures and spins, or from each other's, and try no other charge, and r²SCAN takes HSE06's band edges.", "formation_energy_from_the_elements_in_mid_gap": {"about": "The guest comes from its element at 0 K, and any atom that it replaces returns to its own, so no compound limits their chemical potentials. The Fermi level is in the middle of HSE06's gap, and each method has its own lowest charge there. The elements have r²SCAN's structures and magnetic orders in each method, but for weak moments and moves worth under 0.05 eV, and any change that r²SCAN found in a larger supercell is added in each. Unless it's noted otherwise, the r²SCAN and rev-vdW-DF2 values are VASP's, shifted by our DFT code's difference from it on single points in r²SCAN. The HSE06 value comes from the same code and supercells as its levels, with no dispersion forces. The rev-vdW-DF2 value comes from single points in VASP on r²SCAN's structures and spins, at each charge within 0.5 eV of the lowest in r²SCAN. HSE06's and rev-vdW-DF2's formation energies haven't been checked against measurements. HSE06's value rests on elemental Zr, and a hybrid is poorly suited to a metal with partly filled d bands.", "r²SCAN": {"program": "VASP, shifted towards our DFT code", "charge": 1, "energy_eV": 0.43}, "HSE06": {"program": "our DFT code", "charge": 1, "energy_eV": 0.59, "by_charge_with_fermi_level_at_valence_band_top_eV": {"+1": -0.34, "0": 0.87}}, "rev-vdW-DF2": {"program": "VASP, shifted towards our DFT code", "charge": 1, "energy_eV": 0.71}, "agreement": {"on_the_sign": "they agree", "spread_eV": 0.28, "spread_as_percent_of_the_mean_size": 49}}, "explaining_quantities": {"about": "These are for the first supercell, and the charges that came out stable, except those whose energy is only an estimate. Each functional relaxes from the last one's structure, and stops once it's predicted to gain under 8 meV more (16 in r²SCAN, after its first step), so distances may be a few hundredths of an Å off its own minimum, or still the last one's. One k-point can split bonds that should be equal, by as much as 6% for a soft centre in a narrow gap, and so a splitting of that size doesn't show a real distortion. A guest's move off its site may be false too. Orbitals are Kohn–Sham ones at the supercell's one k-point, which misses the band edges, and count from that functional's own valence-band top with no correction for the cell's charge, so they aren't transition levels. The nearest atoms needn't all be bonded.", "host_band_edges_on_r²SCAN's_structure_with_the_mean_potentials_aligned": {"r²SCAN": {"valence_band_top_eV": 0.0, "conduction_band_bottom_eV": 1.45}, "HSE06": {"valence_band_top_eV": -0.2, "conduction_band_bottom_eV": 1.65}}, "host_static_permittivity_in_r²SCAN_principal_values": [11.8, 11.8, 11.8], "r²SCAN": {"moments_and_shares": "within VASP's atomic spheres", "nearest_atoms_of_the_replaced_atom_Å": {"As": [2.46, 2.46, 2.46, 2.46]}, "by_charge": {"+1": {"nearest_atoms_Å": {"As": [2.6, 2.6, 2.61, 2.61]}, "guest_off_its_site_Å": 0.05, "largest_move_of_a_host_atom_Å": 0.18, "the_cell's_moment_μB": 0, "highest_filled_orbital": {"eV": -0.3, "percent_on_the_guest": 3}, "lowest_empty_orbital": {"eV": 1.25, "percent_on_the_guest": 70}}, "0": {"nearest_atoms_Å": {"As": [2.62, 2.62, 2.63, 2.63]}, "guest_off_its_site_Å": 0.03, "largest_move_of_a_host_atom_Å": 0.19, "the_cell's_moment_μB": 1, "moment_on_the_guest_μB": 0.53, "highest_filled_orbital": {"eV": 1.1, "percent_on_the_guest": 71}, "lowest_empty_orbital": {"eV": 1.68, "percent_on_the_guest": 76}}}}, "HSE06": {"moments_and_shares": "Hirshfeld's and Voronoi's, in our DFT code", "nearest_atoms_of_the_replaced_atom_Å": {"As": [2.46, 2.46, 2.46, 2.46]}, "by_charge": {"+1": {"nearest_atoms_Å": {"As": [2.58, 2.58, 2.58, 2.58]}, "guest_off_its_site_Å": 0.04, "largest_move_of_a_host_atom_Å": 0.15, "the_cell's_moment_μB": 0, "highest_filled_orbital": {"eV": -0.34, "percent_on_the_guest": 2}, "lowest_empty_orbital": {"eV": 1.69, "percent_on_the_guest": 47}}, "0": {"nearest_atoms_Å": {"As": [2.59, 2.59, 2.6, 2.6]}, "guest_off_its_site_Å": 0.03, "largest_move_of_a_host_atom_Å": 0.16, "the_cell's_moment_μB": 1, "moment_on_the_guest_μB": 0.65, "highest_filled_orbital": {"eV": 1.01, "percent_on_the_guest": 55}, "lowest_empty_orbital": {"eV": 2.16, "percent_on_the_guest": 47}}}}, "DD-RSH-CAM": {"moments_and_shares": "Hirshfeld's and Voronoi's, in our DFT code", "nearest_atoms_of_the_replaced_atom_Å": {"As": [2.46, 2.46, 2.47, 2.47]}, "by_charge": {"+1": {"nearest_atoms_Å": {"As": [2.59, 2.59, 2.59, 2.59]}, "guest_off_its_site_Å": 0.04, "largest_move_of_a_host_atom_Å": 0.16, "the_cell's_moment_μB": 0, "highest_filled_orbital": {"eV": -0.33, "percent_on_the_guest": 2}, "lowest_empty_orbital": {"eV": 1.81, "percent_on_the_guest": 46}}, "0": {"nearest_atoms_Å": {"As": [2.6, 2.6, 2.61, 2.61]}, "guest_off_its_site_Å": 0.03, "largest_move_of_a_host_atom_Å": 0.17, "the_cell's_moment_μB": 1, "moment_on_the_guest_μB": 0.65, "highest_filled_orbital": {"eV": 1.01, "percent_on_the_guest": 55}, "lowest_empty_orbital": {"eV": 2.23, "percent_on_the_guest": 46}}, "-1": {"nearest_atoms_Å": {"As": [2.61, 2.61, 2.61, 2.62]}, "guest_off_its_site_Å": 0.06, "largest_move_of_a_host_atom_Å": 0.2, "the_cell's_moment_μB": 2, "moment_on_the_guest_μB": 1.14, "highest_filled_orbital": {"eV": 1.5, "percent_on_the_guest": 54}, "lowest_empty_orbital": {"eV": 2.48, "percent_on_the_guest": 8}}}}}, "structure": {"host": {"relaxed_in": "r²SCAN", "relaxed_by": "our DFT code", "cell": {"a": 4.014, "c": 5.669}, "sites": [["Ga", "1a", 0, 0, 0], ["Al", "1c", 0.5, 0.5, 0.5], ["As", "2g", 0, 0.5, 0.2507]], "starting_structure": "an ordered model of a disordered alloy, made by putting other elements into a structure from the Materials Project or the Crystallography Open Database and relaxing it with the learned potential PET-OMat"}, "defect_in_r²SCAN": {"supercell_vectors_Å": [[-4.014, -8.028, -5.669], [4.014, -8.028, 5.669], [-8.028, 4.014, 5.669]], "the_16_nearest_atoms_from_the_guest_by_charge_Å": {"+1": [["As", 0.0, -2.15, 1.46], ["As", 0.0, 2.15, 1.47], ["As", 2.11, -0.01, -1.53], ["As", -2.11, -0.01, -1.53], ["Al", 2.05, -2.03, 2.83], ["Al", -2.04, 2.02, 2.84], ["Al", 2.05, 2.03, 2.83], ["Al", -2.05, -2.04, 2.84], ["Ga", 0.0, 4.06, -0.08], ["Ga", 4.07, 0.0, 0.0], ["Ga", -4.08, -0.02, -0.02], ["Ga", 0.01, -4.08, -0.08], ["Al", -2.01, 2.03, -2.91], ["Al", 2.03, 2.03, -2.92], ["Al", -2.01, -2.04, -2.91], ["Al", 2.02, -2.05, -2.91]], "0": [["As", 0.02, -2.13, 1.52], ["As", 0.02, 2.13, 1.52], ["As", -2.16, -0.01, -1.49], ["As", 2.18, 0.0, -1.47], ["Al", -2.03, 2.02, -2.85], ["Al", -2.02, -2.03, -2.85], ["Al", 2.04, -2.04, -2.83], ["Al", 2.05, 2.02, -2.84], ["Ga", 0.0, 4.05, 0.01], ["Ga", 0.03, -4.05, 0.02], ["Al", -2.0, 2.02, 2.89], ["Al", -2.01, -2.03, 2.89], ["Al", 2.04, -2.03, 2.89], ["Ga", -4.08, -0.02, 0.03], ["Al", 2.04, 2.03, 2.89], ["Ga", 4.1, 0.0, 0.05]]}}}, "notes": {"on all the methods": ["Charges from +1 to −3 were calculated, in a supercell of 48 atoms whose images lie 10.6 Å apart. There, at one mean-value k-point, away from Γ, VASP relaxed 51 defect structures with PBEsol, and then, with r²SCAN, the best at each charge that the defect held. A relaxation stops, often at its first step in the second functional, once it is predicted to gain under 4 meV more in the first or 8 meV in the second (16 after its first step), and that gain is counted. One that runs out of steps may have up to 50 meV left. The size correction (after Kumagai and Oba) uses a static permittivity of 11.8. Of the structures in PBEsol, 24 began from random distortions, at charges of +1, 0, −1 and −2. Where PBEsol left other forms near the best there, the lowest few were relaxed in r²SCAN too. Last, five in PBEsol began from the best structure of a nearby charge. That stage found no clearly lower state that is counted.", "Only the nearest neighbours are listed, so longer bonds may be left out.", "Every value leaves out spin–orbit coupling, which in r²SCAN narrows the host's gap by 0.10 eV (7%).", "The host was relaxed with its symmetry kept. On a coarser k-mesh that both codes took, VASP's gap with the supercell's PAW files differs from our DFT code's in HSE06 by −0.003 eV (−0.2%), and in DD-RSH-CAM by −0.003 eV (−0.2%).", "DD-RSH-CAM's share of exact exchange comes from the electronic permittivity in r²SCAN, and wasn't made self-consistent. Fitted to the screening in the random-phase approximation on r²SCAN's bands, its inverse range is 1.20 Å⁻¹.", "The search can still miss a lower structure. In 91 settled defects of a random sample, twelve further random starting structures at each charge that they held lowered the least energy at some Fermi level by over 0.1 eV in 11, in r²SCAN's first supercell. The median of those falls was 0.4 eV (17% of the gap), and the largest 1.9 eV. Counting unstable charges too, 27 of 424 states fell by over 0.1 eV. This record's values include no such further random structures.", "To scale any error here, 0.1 eV is 5.4% of this crystal's gap in HSE06. The tests and other runs of ours that the methods' notes cite mostly used earlier builds of the programs."], "on r²SCAN": ["Aligned by the mean electrostatic potential, HSE06's valence-band top lies 0.20 eV below r²SCAN's, and its conduction-band bottom 0.19 eV above r²SCAN's, whose gap is 1.45 eV with the supercell's settings. Unless it is said below, a deep level stays put while those edges move, so its depth changes by that edge's shift.", "With r²SCAN, VASP also relaxed the states that are stable or nearly so in a larger supercell, of 96 atoms whose images lie 13.9 Å apart, and corrected them likewise. That changed their energies by +0.07 eV at +1, +0.08 eV at 0, +0.12 eV at 0 with the electron trapped and +0.08 eV at −1. In that cell they and the perfect crystal were last relaxed with four k-points in place of one, which by itself changed their energies by up to 0.05 eV, except that a state with a trapped or a widely spread carrier kept one, and takes that change from a state without it. The results include those changes, while the structures and the relaxation that follows a capture are the first cell's. Any other charge takes the change of the nearest one that was repeated without a trapped carrier. Counting from the valence-band top, the first cell alone gave (+1/0) at 1.23 eV.", "No negative state was found to be stable in the gap (though the crossing (0/−1) lies only 0.11 eV inside the conduction band).", "At a charge of +1, it has 4 As at 2.60 Å, where Ga had 4 As at 2.46 Å. At a charge of 0, with one unpaired electron and 77% of the atoms' spin on one Zr, it has 4 As at 2.62 Å, where Ga had 4 As at 2.46 Å.", "These energies put the crystal 4 meV per atom above its competing phases of other formulas, which is within the functional's error, so it is taken as level with them, which narrows the chemical potentials' range or fixes them.", "At a charge of 0 the defect can capture a hole from the valence-band top, which frees 1.23 eV. The atoms then move, by 1.4 amu^½ Å in mass-weighted distance, and give 0.11 eV to phonons, so the emission peaks at 1.12 eV. Of that relaxation, 0.04 eV is the correction for the cell's size, mostly for the ions' polarisation beyond it. The motion and its forces are only those within the cell. They relax too little within the cell for the phonons' energy to be told from noise, but by a classical estimate the band is 0.18 eV wide at half its height at 300 K. As it came, that energy is 32 meV, for a Huang–Rhys factor of 3.4, which is only for information. The two states' parabolas cross 2.9 eV up, which is the classical barrier to capture without light. Any error in HSE06's gap passes into these energies. This isn't the light of a transition within Zr's own d or f shells, which wasn't calculated. With so little relaxation the barrier can't be told from noise either. In our tests of an earlier version of this method in GaN, emission peaks were 0.15 to 0.9 eV too low, or 4 to 26% of its gap.", "Where Zr has a partly filled d or f shell, its levels are less sure, since r²SCAN misplaces such a shell.", "With the Fermi level at the valence-band top, the formation energy is 9.28 eV at a charge of −3. By these runs that charge is never stable, and in a larger cell the defect may not keep it.", "The chemical potentials rest on energies at 0 K in r²SCAN, by our DFT code, of the elements, the host and any competing phases, each relaxed within its symmetry and searched for lower magnetic states in small cells. Those phases were picked from lists of known and predicted crystals by earlier calculations and learned potentials' estimates, so one may have been missed. Unmeasured cells that seem to be only the host with a little of the guest weren't counted.", "The formation energy depends only on the difference between the two chemical potentials, and other pairs may give the same."], "on HSE06": ["Our DFT code then relaxed the perfect cell and eight of the defect's structures in HSE06, on the same lattice. The perfect cell's atoms hardly moved. The valence-band top and the gap of 1.85 eV are HSE06's by our DFT code for the crystal's own cell, whose atoms were relaxed likewise, but on a k-mesh and with its symmetry kept. That hardly changed the gap.", "At each structure's end our DFT code searched for a lower electronic state, with the net spin free. The atoms were held in that search, so it can miss a state that is lower only once they have moved. For the states that count it found none more than 0.03 eV lower.", "With r²SCAN, VASP also relaxed the states that are stable or nearly so in a larger supercell, of 96 atoms whose images lie 13.9 Å apart, and corrected them likewise. That changed their energies by +0.07 eV at +1, +0.08 eV at 0 and +0.08 eV at −1. In that cell they and the perfect crystal were last relaxed with four k-points in place of one, which by itself changed their energies by up to 0.05 eV, except that a state with a trapped or a widely spread carrier kept one, and takes that change from a state without it. HSE06 wasn't run in that cell, and its energies at those charges are given the same changes. Any other charge takes the change of the nearest one that was repeated without a trapped carrier. Where its own electron is spread and not trapped, that state takes the change of the one without it.", "As the Fermi level rises through the gap, the defect's charge goes from +1 to 0. (+1/0) lies 1.21 eV above the valence-band top and 0.64 eV below the conduction-band bottom. No negative state was found to be stable in the gap (though the crossing (0/−1) lies only 0.14 eV inside the conduction band).", "Counting from the valence-band top, the study from r²SCAN's energies, in the same gap, has (+1/0) at 1.23 eV.", "At a charge of +1, it has 4 As at 2.58 Å, where Ga had 4 As at 2.46 Å. At a charge of 0, with one unpaired electron and 65% of the atoms' spin on one Zr, it has 4 As at 2.60 Å, where Ga had 4 As at 2.46 Å.", "The defect's own relaxation in HSE06 gained 0.01 eV at +1, 0.01 eV at 0, 0.01 eV at −1, 0.01 eV at −2 and 0.01 eV at −3.", "At a charge of 0 the defect can capture a hole from the valence-band top, which frees 1.21 eV. The atoms then move, by 1.4 amu^½ Å in mass-weighted distance, and give 0.12 eV to phonons, so the emission peaks at 1.09 eV. Of that relaxation, 0.04 eV is the correction for the cell's size, mostly for the ions' polarisation beyond it. The motion and its forces are only those within the cell. They relax too little within the cell for the phonons' energy to be told from noise, but by a classical estimate the band is 0.18 eV wide at half its height at 300 K. As it came, that energy is 33 meV, for a Huang–Rhys factor of 3.5, which is only for information. The two states' parabolas cross 2.6 eV up, which is the classical barrier to capture without light. Any error in HSE06's gap passes into these energies. This isn't the light of a transition within Zr's own d or f shells, which wasn't calculated. With so little relaxation the barrier can't be told from noise either. This hybrid's light, as it's calculated here, wasn't checked against measurement.", "Where Zr has a partly filled d or f shell, its levels are less sure, since its starting structures and spins come from semilocal functionals, and a hybrid too can misplace such a shell."], "on DD-RSH-CAM": ["Our DFT code then relaxed the perfect cell and eight of the defect's structures in DD-RSH-CAM, on the same lattice. The perfect cell's atoms moved by up to 0.01 Å, which gained 0.01 eV, and the defect's structures were given the same moves beforehand. The valence-band top and the gap of 2.01 eV are DD-RSH-CAM's by our DFT code for the crystal's own cell, whose atoms were relaxed likewise, but on a k-mesh and with its symmetry kept. That narrowed the gap by 0.01 eV. DD-RSH-CAM's share of exact exchange falls from 100% at short range to 10% at long range, which is the inverse of the crystal's electronic permittivity, and is half way between at 0.4 Å.", "At each structure's end our DFT code searched for a lower electronic state, with the net spin free. The atoms were held in that search, so it can miss a state that is lower only once they have moved. For the states that count it found none more than 0.03 eV lower.", "With r²SCAN, VASP also relaxed the states that are stable or nearly so in a larger supercell, of 96 atoms whose images lie 13.9 Å apart, and corrected them likewise. That changed their energies by +0.07 eV at +1, +0.08 eV at 0 and +0.08 eV at −1. In that cell they and the perfect crystal were last relaxed with four k-points in place of one, which by itself changed their energies by up to 0.05 eV, except that a state with a trapped or a widely spread carrier kept one, and takes that change from a state without it. DD-RSH-CAM wasn't run in that cell, and its energies at those charges are given the same changes. Any other charge takes the change of the nearest one that was repeated without a trapped carrier. Where its own electron is spread and not trapped, that state takes the change of the one without it.", "As the Fermi level rises through the gap, the defect's charge goes from +1 to 0, then −1. (+1/0) lies 1.27 eV above the valence-band top and 0.74 eV below the conduction-band bottom. (0/−1) lies 2.00 eV above the valence-band top and 0.01 eV below the conduction-band bottom.", "Counting from the valence-band top, the study from r²SCAN's energies, in HSE06's gap of 1.8 eV, has (+1/0) at 1.23 eV. That puts (+1/0) 0.61 eV below HSE06's conduction-band bottom.", "At a charge of +1, it has 4 As at 2.59 Å, where Ga had 4 As at 2.46 Å. At a charge of 0, with one unpaired electron and 65% of the atoms' spin on one Zr, it has 4 As at 2.60 Å, where Ga had 4 As at 2.46 Å. At a charge of −1, with two unpaired electrons and 57% of the atoms' spin on one Zr, it has 4 As at 2.61 Å, where Ga had 4 As at 2.46 Å.", "The defect's own relaxation in DD-RSH-CAM gained 0.01 eV at +1, 0.01 eV at 0, 0.02 eV at −1, 0.02 eV at −2 and 0.02 eV at −3.", "At a charge of 0 the defect can capture a hole from the valence-band top, which frees 1.27 eV. The atoms then move, by 1.4 amu^½ Å in mass-weighted distance, and give 0.11 eV to phonons, so the emission peaks at 1.17 eV. Of that relaxation, 0.04 eV is the correction for the cell's size, mostly for the ions' polarisation beyond it. The motion and its forces are only those within the cell. They relax too little within the cell for the phonons' energy to be told from noise, but by a classical estimate the band is 0.18 eV wide at half its height at 300 K. As it came, that energy is 33 meV, for a Huang–Rhys factor of 3.3, which is only for information. The two states' parabolas cross 3.1 eV up, which is the classical barrier to capture without light. Any error in DD-RSH-CAM's gap passes into these energies. This isn't the light of a transition within Zr's own d or f shells, which wasn't calculated. With so little relaxation the barrier can't be told from noise either. This hybrid's light, as it's calculated here, wasn't checked against measurement.", "Where Zr has a partly filled d or f shell, its levels are less sure, since its starting structures and spins come from semilocal functionals, and a hybrid too can misplace such a shell.", "The level (0/−1) lies so near the conduction-band bottom that the charge −1 may not be stable."]}, "run_times": ["HSE06 single point, with a search for lower states, in our DFT code, 2 runs (48 atoms): 63 to 100 s each on 8 vCPUs (AMD EPYC).", "HSE06 relaxation, with a search for lower states, in our DFT code, 9 runs (48 atoms): 65 to 895 s each on 8 vCPUs (AMD EPYC, Intel Xeon).", "HSE06 band edges of the host in our DFT code (4 atoms): 5 s on 16 vCPUs (AMD EPYC).", "HSE06 relaxation of the host's own cell in our DFT code (4 atoms): 9 s on 8 vCPUs (AMD EPYC).", "HSE06 band edges of the host in our DFT code (4 atoms): 15 s on 8 vCPUs (Intel Xeon).", "DD-RSH-CAM single point, with a search for lower states, in our DFT code, 2 runs (48 atoms): 160 to 183 s each on 8 vCPUs (AMD EPYC, Intel Xeon).", "DD-RSH-CAM relaxation, with a search for lower states, in our DFT code, 9 runs (48 atoms): 120 to 1,698 s each on 8 vCPUs (AMD EPYC, Intel Xeon).", "DD-RSH-CAM band edges of the host in our DFT code (4 atoms): 6 s on 16 vCPUs (AMD EPYC).", "DD-RSH-CAM relaxation of the host's own cell in our DFT code (4 atoms): 11 s on 8 vCPUs (AMD EPYC).", "DD-RSH-CAM band edges of the host in our DFT code (4 atoms): 22 s on 8 vCPUs (Intel Xeon).", "HSE06 single point of a reference in our DFT code, 2 runs (2 to 4 atoms): 18 to 23 s each on 8 vCPUs (AMD EPYC).", "r²SCAN single point, with a search for lower states, in our DFT code, 3 runs (48 atoms): 27 to 114 s each on 8 vCPUs (AMD EPYC, Intel Xeon).", "r²SCAN single point of a reference in our DFT code, 2 runs (2 to 4 atoms): 4 to 11 s each on 8 vCPUs (AMD EPYC, Intel Xeon).", "G₀W₀ of the host in our DFT code (4 atoms): 7 s on 16 vCPUs (AMD EPYC).", "G₀W₀ of a doped supercell in our DFT code (48 atoms): 38 s on 16 vCPUs (AMD EPYC)."]}